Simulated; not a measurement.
{"formula": "BaPtF6", "space_group": "R-3", "property": "band gap under pressure", "method": {"name": "r²SCAN, from cells of slightly less and more volume with the shape and atoms relaxed, at 0 K", "program": "dft", "known_error": "In our tests of r²SCAN on nine mostly stiff crystals without moments, the gap's dE/d ln V was on average 1.0 eV from the measured one and its dE/dP 7 meV per GPa, though a soft crystal's error per GPa can be many times that."}, "notes": ["The slopes leave out spin–orbit coupling, which can change them.", "The remaining notes are on the crystal's structure and ground state.", "In our tests on compounds of Rh, Ir, Pd, Pt or Au with oxygen or a halogen, the gap in r²SCAN was typically 30 to 50% narrower than HSE06's, which may itself be too wide.", "With spin–orbit coupling a gap in r²SCAN is usually too narrow, so it needn't be nearer the real one than the gap without."], "caution": "Some of these results are doubtful; see the notes after them.", "structure": {"cell": {"a": 7.376, "c": 7.245}, "sites": [["Ba", "3a", 0, 0, 0], ["Pt", "3b", 0, 0, 0.5], ["F", "18f", 0.0651, 0.231, 0.6673]], "relaxed_in": "r²SCAN", "starting_structure": "a calculated one, made by putting other elements into a structure from the Materials Project or the Crystallography Open Database and relaxing it with the learned potential PET-OMat"}, "values": {"gap_slope_with_pressure_meV_per_GPa": 22.4, "gap_slope_with_log_volume_eV": -1.0, "least_direct_gap_slope_with_log_volume_eV": -1.12, "hydrostatic_bulk_modulus_GPa": 44.5}, "ground_state": {"method": "r²SCAN", "program": "dft", "energy_above_hull_meV_per_atom": 0, "band_gap_eV": 3.22, "band_gap_with_spin_orbit_eV": 2.96, "magnetic_order": "none"}, "notes_on_the_results": {"notes": ["With 2% less and more volume (steps of 0.02 in ln V), and the shape and atoms relaxed, the pressure changes by +0.95 and −0.83 GPa, which is a bulk modulus of 44.5 GPa. Each 1% of volume changes a by 0.39% and c by 0.22%.", "The r²SCAN gap changes by +20 meV when squeezed and by −20 meV when stretched, so dE/d ln V is −1.00 eV and dE/dP is 22.4 meV per GPa.", "The least direct gap changes by +23 meV when squeezed and by −22 meV when stretched, so its dE/d ln V is −1.12 eV and its dE/dP is 25.2 meV per GPa.", "A slope of under 1 eV in the volume is within the method's error, so even its sign is unsure."]}, "run_times": {"this_property": ["r²SCAN relaxation in a fixed cell, 5 runs (8 atoms, 320 k-points): from 6 s (1 step) to 9 s (4 steps) on 16 vCPUs, summing to 37 s.", "r²SCAN single point with band energies, 3 runs (8 atoms, 100 k-points, bands at 32 k-points): 12 to 13 s each on 4 vCPUs (Intel Xeon), summing to 38 s.", "Together these used 12 vCPU-minutes."]}}